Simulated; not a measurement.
{"formula": "YNi2B2C", "space_group": "I4/mmm", "property": "sound speeds, the Debye temperature, and rough estimates of the thermal conductivity", "method": {"name": "Christoffel's equation for sound, starting from the crystal as relaxed in RPBE", "program": "dft", "run_in": "RPBE", "by_quantity": ["Debye temperature, longitudinal speed of sound, transverse speed of sound: RPBE, from the elastic constants"], "in_general": "The elastic constants, from strained cells in the ground state's own method, give the speeds and the Debye temperature. Cahill's model gives the conductivity of a glass, and Slack's formula a rough one for the crystal, with no scattering calculated and the anharmonicity guessed from Poisson's ratio. In our test on 51 measured crystals, with r²SCAN's elastic constants, Slack's was typically off by a factor of 2.6, either way. The ground state's own program gives the stresses. Our own scripts fit the elastic constants to them, and apply the published formulas."}, "structure": {"cell": {"a": 3.566, "c": 10.517}, "sites": [["Y", "2a", 0, 0, 0], ["Ni", "4d", 0, 0.5, 0.25], ["B", "4e", 0, 0, 0.3572], ["C", "2b", 0, 0, 0.5]], "relaxed_in": "RPBE", "starting_structure": "a calculated one from the Materials Project"}, "values": {"longitudinal_sound_speed_of_a_polycrystal_in_km/s": 6.7, "shear_sound_speed_of_a_polycrystal_in_km/s": 3.47, "Debye_mean_of_the_sound_speeds_in_km/s": 3.85, "highest_sound_speed_in_any_direction_in_km/s": 7.27, "lowest_sound_speed_in_any_direction_in_km/s": 3.14, "acoustic_impedance_of_a_polycrystal_in_MRayl": 39.9, "Debye_temperature_from_the_elastic_constants_in_K": 514, "least_lattice_thermal_conductivity_at_300_K_by_Cahill's_model_in_W/(m_K)": 1.24, "lattice_thermal_conductivity_at_300_K_by_Slack's_formula_in_W/(m_K)": null}, "notes_on_the_results": {"notes": ["Sound, from the elastic constants by the DFT code's RPBE: in a polycrystal 6.70 km/s lengthwise and 3.47 in shear, from a bulk modulus of 172 GPa, a shear modulus of 71.7 GPa and a density of 5.96 g/cm³. Its acoustic impedance is 39.9 MRayl.", "The three waves' speeds in km/s are 6.65, 4.49 and 3.14 along a; 6.56, 3.14 and 3.14 along c. Over all directions they range from 3.14 to 7.27.", "Debye temperature: 514 K, from a mean speed of 3.85 km/s, which is over the single crystal's directions and weights the slowest waves most.", "Cahill's model gives 1.24 W/(m K) at 300 K for the conductivity that its lattice would have as a glass, which is roughly the least that it could have.", "In RPBE it is a metal, whose electrons carry and scatter heat, so Slack's estimate is left out."]}, "run_times": {"this_calculation": ["RPBE relaxation in a fixed cell for the elastic constants, 4 runs (6 atoms, 19×19×19 k-mesh, 4 steps): 29 to 76 s each on 16 vCPUs, summing to 3.8 min."]}}